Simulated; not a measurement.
{"formula": "Na2CaMgF6", "space_group": "P2_1/c", "property": "band gap", "method": {"name": "HSE06, without phonons or spin–orbit coupling, but for the values that name the coupling", "program": "dft"}, "notes": ["Coordinates of k are in the reciprocal axes of the conventional cell."], "structure": {"cell": {"a": 5.5, "b": 5.749, "c": 9.651, "beta": 124.35}, "sites": [["Na", "4e", 0.2654, 0.0584, 0.7475], ["Ca", "2a", 0, 0, 0], ["Mg", "2d", 0.5, 0, 0.5], ["F", "4e", 0.1449, 0.0574, 0.2669], ["F", "4e", 0.2668, 0.6806, 0.0594], ["F", "4e", 0.3963, 0.2109, 0.0704]], "relaxed_in": "r²SCAN", "starting_structure": "a calculated one from the Alexandria database"}, "values": {"band_gap_eV": 9.07, "gap_type": "direct", "valence_top_at": "Γ", "conduction_bottom_at": "Γ", "least_direct_gap_eV": 9.07, "band_gap_with_spin_orbit_eV": 9.06}, "ground_state": {"method": "r²SCAN", "program": "dft", "energy_above_hull_meV_per_atom": 41, "band_gap_eV": 7.73, "magnetic_order": "none"}, "notes_on_the_results": {"notes": ["The valence bands are as high at a point near k = (0, 0.21, 0), to within 0.01 eV.", "The gap with spin–orbit coupling is HSE06's, less the 0.01 eV that the coupling takes from the gap in r²SCAN on this structure."], "on_the_method": {"known_error": "In our tests on 19 halides to which it gave over 6 eV, HSE06 was 2 eV narrower than the measured gap on average."}}, "run_times": {"this_property": ["HSE06 single point with band energies (20 atoms, 24 k-points, bands at 6 k-points): 17 s on 16 vCPUs (Intel Xeon).", "r²SCAN+SOC single point with band energies (20 atoms, 36 k-points, with a search for the band edges over many further k-points): 23 s on 16 vCPUs (Intel Xeon).", "Together these used 11 vCPU-minutes.", "Of these, the runs added for a study of the band edges with spin–orbit coupling (methods run: r²SCAN+SOC) used 6.1 vCPU-minutes.", "A calculation may also rest on runs that weren't added for it."]}}